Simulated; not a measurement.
{"formula": "Sc2TeSe2", "space_group": "Immm", "property": "vacancy", "of": {"defect": "Se vacancy", "charge": 0}, "method": {"name": "r²SCAN+rVV10 supercell, relaxed in a fixed cell", "program": "dft", "known_error": "In 25 pure metals the vacancy's energy was 0.3 eV from the measured one on average and up to 1.1 eV off, and five vacancies other than O's in compounds with a gap were 0.2 to 1.1 eV too low; no alloy or metallic compound was checked, and of magnetic compounds only two oxides, whose O vacancies were 0.3 and 0.9 eV too high."}, "notes": ["It is in a supercell of 60 atoms that repeats every 10.7 Å.", "In the compound the chemical potential of Se is at most its element's, and wherever it is lower, the vacancy costs less by as much.", "This functional tends to spread electrons that may really be localised, with a distortion and a deep level, and no starting structure was made to localise a single one.", "Only the neutral defect was calculated, though in a crystal with a gap a charged one may cost less.", "The values leave out spin–orbit coupling.", "The remaining notes are on the crystal's structure and ground state.", "Without spin–orbit coupling, a narrow gap in r²SCAN+rVV10 of a compound of Sb, Te, Hg or Tl can be too wide as well as too narrow.", "With spin–orbit coupling a gap in r²SCAN+rVV10 is usually too narrow, so it needn't be nearer the real one than the gap without."], "values": {"formation_energy_with_its_atom_put_in_its_element_eV": 4.12, "the_same_with_no_atom_moved_eV": 4.35, "element_as": "trigonal Se (space group P3_121)", "change_of_net_moment_muB": null}, "structure": {"cell": {"a": 3.96, "b": 5.354, "c": 12.522}, "sites": [["Sc", "4i", 0, 0, 0.1687], ["Te", "2b", 0, 0.5, 0.5], ["Se", "4j", 0.5, 0, 0.3142]], "relaxed_in": "r²SCAN+rVV10", "starting_structure": "a calculated one, made by putting other elements into a structure from the Materials Project or the Crystallography Open Database and relaxing it with the learned potential PET-OMat"}, "ground_state": {"method": "r²SCAN+rVV10", "program": "dft", "energy_above_hull_meV_per_atom": 33, "magnetic_order": "none"}, "notes_on_the_results": {"notes": ["Relaxing moves the nearest atoms: 4 Sc by 0.12 Å outwards on average.", "It has a moment of 0.71 μB. This cell's electrons don't divide between the spins in whole numbers, as a lone defect's would, so its moment is unsure. The crystal's gap in r²SCAN+rVV10 is 0.90 eV, and the vacancy leaves 1.0 electrons in it, about 0.5 eV above the valence band, and 1.0 electrons in the conduction band or near it. Electrons or holes crowd the band of so small a cell, and an estimate of that, 0.12 eV, has been taken off the energy. Even so, the vacancy's energy can lie 0.5 eV from a lone one's.", "A learned potential (PET-OMat) gave DFT its first guess, and found no other low minimum by pushing the atoms around this vacancy."]}, "run_times": {"this_property": ["The learned potential PET-OMat, relaxations of a supercell with a vacancy (59 atoms, 1 defect position): 25 s on 16 vCPUs (AMD EPYC).", "r²SCAN+rVV10 relaxation in a fixed cell, 3 runs (8 k-points): from 33 s (60 atoms, 5 steps) to 95 s (59 atoms, spin-polarised, 6 steps) on 16 vCPUs (Intel Xeon), summing to 3.1 min.", "r²SCAN+rVV10 single point, 5 runs (59 atoms, spin-polarised): from 48 s (8 k-points) to 3.5 min (36 k-points) on 16 vCPUs (Intel Xeon), summing to 8.2 min.", "r²SCAN+rVV10 single point (5 atoms, 432 k-points): 10 s on 16 vCPUs (Intel Xeon).", "Together these used 3.2 vCPU-hours.", "Its runs, timed or not, include those on the perfect crystal, but not any shared ones behind its element's energy."]}}